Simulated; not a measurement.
{"formula": "Li2BaAl2Ge2", "space_group": "R-3m", "property": "Bader charges", "method": {"name": "r²SCAN, with Bader's analysis of the density", "program": "our DFT code", "known_error": "In our tests on over 100 crystals, our DFT code's and VASP's mean charges of an element differed by 0.01 e in the median, and by about 0.3 e at most, in perchlorates, where our DFT code's match a calculation with all the electrons."}, "notes": ["A Bader charge is not an oxidation state: in a salt it's usually smaller, and in an alloy it also counts how the atoms share the space.", "Our own script averages the atoms' charges, and gives any maximum of the density on a bond between two like atoms of a non-metal or metalloid to those atoms.", "Electrons between the atoms, as in an electride, count as an atom's unless the density has a maximum there."], "values": {"mean_charges_e": {"Li": 0.85, "Ba": 1.23, "Al": 0.73, "Ge": -2.19}, "mean_basin_volumes_Å3": {"Li": 3.6, "Ba": 28.6, "Al": 16.8, "Ge": 38.2}}, "structure": {"cell": {"a": 4.352, "c": 26.627}, "sites": [["Li", "6c", 0, 0, 0.1489], ["Ba", "3a", 0, 0, 0], ["Al", "6c", 0, 0, 0.4474], ["Ge", "6c", 0, 0, 0.2491]], "relaxed_in": "r²SCAN", "starting_structure": "a calculated one from the Alexandria database"}, "ground_state": {"method": "r²SCAN", "program": "our DFT code", "energy_above_hull_meV_per_atom": 0, "magnetic_order": "none"}, "run_times": {"this_property": ["Our DFT code, r²SCAN single point with Bader charges (7 atoms, 722 k-points): 15 s on 4 vCPUs (Intel Xeon)."]}}